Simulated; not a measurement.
{"formula": "Sr2NiIrO6", "space_group": "Fm-3m", "property": "magnetic ordering temperature, exchange couplings and magnons", "method": {"name": "r²SCAN+U (U = 2.4 eV on Ni) fit to collinear orders' energies, with a classical Monte Carlo", "program": "The DFT code and UppASD 6.0.2", "known_error": "On oxides and fluorides with a U it was mostly too low, and came within a quarter of the measured ordering temperature for 7 of 9 in our first test but only 1 of 11 in a second, where it gave 0.1 to 2 times the measured one, and it was far too high for a ferromagnetic iodide."}, "notes": ["These values belong to the calculated collinear order, which may well not be the real one, and another order would have others.", "The couplings are from the energies of collinear orders, with the relaxed crystal held. 13 runs were made, in cells of up to 40 atoms. The k-meshes have 36 to 216 points. The order's distortion, which is averaged out of the structure, is left out of these runs too. It lowers the calculated order, so the model can understate that order's stability and its ordering temperature.", "The model leaves out anisotropy, which can hold a collinear order against a small gain.", "The Curie–Weiss temperature is much rougher than an ordering temperature, and can have the wrong sign where couplings compete.", "A coupling's neighbours are the number of such pairs that an atom of its first site has, on average.", "With a U the couplings and magnons may still be too strong. Classical spins order too low, which can hide that in the temperature.", "The values leave out spin–orbit coupling.", "The remaining notes are on the crystal's structure and ground state.", "The magnetic orders were compared without spin–orbit coupling, which is strong on Ir, and can change which is lowest.", "r²SCAN+U can choose the wrong magnetic order, or give one to a crystal that really has none."], "caution": "Some of these results are doubtful; see the notes after them.", "structure": {"cell": {"a": 7.871}, "sites": [["Sr", "8c", 0.25, 0.25, 0.25], ["Ni", "4a", 0, 0, 0], ["Ir", "4b", 0.5, 0.5, 0.5], ["O", "24e", 0.2562, 0, 0]], "relaxed_in": "r²SCAN+U (U = 2.4 eV on Ni)", "starting_structure": "a calculated one from the Open Quantum Materials Database"}, "values": {"neel_temperature_K": null, "mean_field_temperature_K": null, "curie_weiss_temperature_K": 71, "model_keeps_the_order": false, "magnon_bandwidth_meV": null, "mean_spins_with_what_they_induce_μB": {"Ni": 2.0, "Ir": 3.0}, "chief_couplings": [{"pair": "Ni–Ir", "distance_Å": 3.94, "neighbours": 6, "spins": "17% opposed", "J_meV": 14.7}, {"pair": "Ni–Ni", "distance_Å": 5.57, "neighbours": 12, "spins": "33% opposed", "J_meV": -0.44}, {"pair": "Ni–Ni", "distance_Å": 7.87, "neighbours": 6, "spins": "33% opposed", "J_meV": -6.0}, {"pair": "Ir–Ir", "distance_Å": 5.57, "neighbours": 12, "spins": "33% opposed", "J_meV": -5.6}, {"pair": "Ir–Ir", "distance_Å": 7.87, "neighbours": 6, "spins": "33% opposed", "J_meV": -0.9}]}, "ground_state": {"method": "r²SCAN+U", "program": "dft", "energy_above_hull_meV_per_atom": 8, "magnetic_order": "antiferromagnetic"}, "notes_on_the_results": {"notes": ["They are fitted to E = −Σ J e·e over pairs of unit vectors, so a positive J favours parallel spins. There are 6 couplings, out to 7.9 Å, which take in those of longer bonds. Of the couplings, 1 is too small to tell from none, and taken as none. The fit misses the energies by 0.34 meV per spin, where those energies span 93 meV per spin.", "All of one atom's couplings add up to: Ni +45.2, Ir +34.6 meV. In such a sum each counts as positive where it favours this order. In the model, parallel spins lie 4.3 meV per spin above this order, with the structure held.", "Cooled in UppASD, the model ends in a spiral or canted state, 3.0 meV per spin below this order. That gain is 13.0% of the cooled state's energy. In that state the Ni–Ir pairs at 3.94 Å that are parallel in this order have a mean cosine of +0.57, and the Ni–Ir pairs at 3.94 Å that are opposed in this order have a mean cosine of +0.59.", "In a classical Monte Carlo (UppASD) the cooled state orders at 56 K, against 186 K in mean field. Since that state isn't the collinear order that was calculated, neither of its temperatures is given as a value.", "With the same couplings, quantum spins that all had one S would have mean-field and Curie–Weiss temperatures (S + 1)/S times as large as these classical ones. But the model's moments differ in size, and if the real spins do too, no such factor holds.", "The remaining notes are on the crystal's structure and ground state.", "The crystal lies 8 meV per atom above another structure of this formula, one from the Materials Project in space group I4/m.", "In its magnetic order, a distortion shifts atoms by up to 0.01 Å, which is averaged out in the structure that is given.", "The crystal has moments on Ir, which has no U, and in our tests on such compounds the gap in r²SCAN+U was typically a third of HSE06's."]}, "run_times": {"this_property": ["r²SCAN+U single point, 2 runs (40 atoms, 36 k-points, spin-polarised): 7 to 23 s each on 16 vCPUs.", "r²SCAN+U single point, 11 runs (spin-polarised): from 16 s (10 atoms, 6×6×6 k-mesh) to 66 s (20 atoms, 72 k-points) on 4 vCPUs (Intel Xeon), summing to 6.9 min.", "UppASD, classical Heisenberg Monte Carlo temperature scan with the model's ground state (8 spins and 96 couplings per cell, supercells of some thousands of spins): 1.8 min on 16 vCPUs (AMD EPYC).", "Together these used 64 vCPU-minutes."]}}